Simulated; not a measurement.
{"material": "amorphous Zr₈₉La₁₁ oxide", "family": "amorphous high-κ oxides", "design": {"base": "Zr", "second": "La", "second_percent": 11, "third": null, "third_percent": 0, "fourth": null, "fourth_percent": 0, "nitrogen": 0}, "nominal_atomic_percent": {"La": 3.74, "O": 66.04, "Zr": 30.22}, "method": "One cell of this glass, which learned potentials quenched from the melt and DFT then relaxed. One cell's values scatter about the glass's. Springs kept the hot anions from pairing. So fast a quench leaves more disorder than a real glass has, and the composition may really crystallise or unmix. VASP then calculated the cells in r²SCAN+rVV10 at one k-point, without spin. A cell counts as relaxed if no force is over 0.15 eV/Å. A learned potential proposes how the ions follow a strain or a field, and directions in which it slides are pinned. That can leave one cell's modulus a fifth too high. The moduli are Voigt's averages, an upper bound. Neighbours are counted within 1.32 times the cation's usual distance to its three nearest anions, and their means are over the cations. The mean bond length averages each kind of bond's median. The formation energy is from the elements' crystals and molecules, whose runs had their own cutoff and k-meshes, with no correction. The electrons' responses are plain r²SCAN's. The spectrum is of independent electrons on a finer mesh, with the empty bands raised by HSE06's shift. Tauc's line is fitted where α is 30,000 to 200,000 per cm, and no gap is given where it ends well below the cells' lowest transitions. The index is at 633 nm, from ε∞ in a finite field, with that spectrum's dispersion.", "check_against_measurements": {"summary": "Against measurements on dense films and bulk glasses of oxides and oxynitrides, this method's mean error, and its root-mean-square error in a change, were: density 1% low and 5% (45 cases); Young's modulus 18% low and 21% (29 cases); index 1% high and 3% (34 cases); dielectric constant κ 3% low and 37% (76 cases); Tauc gap 13% low and 23% (31 cases, and 1 with no value). Over amorphous materials of all sorts, they were 1% high and 2% for 50 bond lengths, and 1% high and 13% for 53 coordination numbers. No formation energy or thermal conductivity was compared.", "properties": {"density": {"bar": "met", "least_change_taken_as_resolved": "12%"}, "Young's modulus": {"bar": "missed, with an error in a change of 21% (23% among films), against a bar of 11% and 64% for predicting no change", "least_change_taken_as_resolved": "26%"}, "refractive index": {"bar": "missed, with an error in a change of 4.1% among films, against a bar of 3.5% and 19% for predicting no change", "least_change_taken_as_resolved": "7%"}, "dielectric constant κ": {"bar": "missed, with an error in a change of 37% (45% among films), against a bar of 15% and 90% for predicting no change", "least_change_taken_as_resolved": "57%"}, "Tauc gap": {"bar": "missed, with an error in a change of 23%, against a bar of 9% and 39% for predicting no change", "least_change_taken_as_resolved": "26%"}, "mean bond length": {"bar": "missed, with an error in a change of 2.7% among films, against a bar of 2% and 22% for predicting no change", "least_change_taken_as_resolved": "4%"}, "mean coordination number": {"bar": "missed, with an error in a change of 13% (15% among films), against a bar of 10% and 69% for predicting no change", "least_change_taken_as_resolved": "17%"}}}, "known_limit": "In the comparison with measurements, five of nine films with much La or Zr had a calculated κ of 1.6 to 1.8 times the measured one, though two of LaLuO₃ had a third too little. So a rise in κ that comes from adding either may not be real.", "atoms_in_the_cell": {"La": 4, "O": 66, "Zr": 30}, "density_g_per_cm3": 5.618, "youngs_modulus_gpa": 124.3, "mean_coordination": 6.5, "mean_bond_length_angstrom": 2.181, "formation_energy_ev_per_atom": -3.683, "static_dielectric_constant": 27.043, "refractive_index": 2.18, "tauc_gap_ev": 5.184, "bulk_modulus_gpa": 129.137, "shear_modulus_gpa": 46.395, "electronic_dielectric_constant": 4.594, "hse06_gap_between_levels_at_gamma_ev": 5.057, "failures": [], "structure_from_the_learned_potential": {"cubic_cell_side_angstrom": 10.887, "positions_angstrom": {"La": [[0.003, 3.35, 4.169], [9.806, 5.39, 0.792], [1.924, 6.683, 2.588], [0.685, 3.228, 8.333]], "O": [[5.859, 2.73, 4.066], [3.195, 1.721, 2.195], [8.621, 5.007, 7.888], [7.222, 8.434, 4.095], [5.261, 5.111, 3.132], [2.741, 6.27, 8.391], [4.909, 0.929, 9.482], [0.744, 1.899, 6.196], [0.623, 0.775, 3.828], [7.032, 10.297, 8.506], [8.596, 6.755, 5.648], [5.661, 8.78, 6.517], [2.163, 2.565, 10.374], [3.325, 5.663, 5.869], [3.679, 10.745, 4.725], [3.866, 7.545, 3.986], [10.854, 0.036, 0.955], [8.999, 3.419, 2.232], [7.916, 7.901, 7.881], [5.337, 0.262, 1.798], [1.938, 9.382, 2.832], [3.23, 7.455, 0.524], [0.171, 7.648, 7.348], [9.035, 7.346, 10.223], [1.455, 5.136, 0.694], [9.94, 3.28, 10.429], [8.11, 1.491, 10.129], [6.084, 3.225, 9.541], [1.175, 7.42, 4.735], [9.201, 1.704, 4.69], [1.369, 10.22, 5.88], [5.53, 8.579, 2.188], [5.27, 4.031, 6.333], [8.161, 0.043, 6.338], [6.601, 9.902, 0.242], [3.065, 2.395, 7.783], [9.564, 2.151, 8.067], [7.889, 3.957, 4.846], [0.359, 7.366, 0.983], [3.377, 2.413, 4.835], [5.657, 5.794, 8.348], [0.984, 8.543, 9.718], [7.245, 2.868, 7.251], [0.614, 2.485, 1.846], [0.959, 0.419, 8.941], [10.222, 10.115, 7.34], [2.478, 4.412, 3.239], [2.869, 8.222, 6.737], [6.125, 7.197, 10.85], [7.722, 4.835, 10.617], [2.993, 10.427, 0.323], [5.401, 1.088, 6.643], [9.099, 9.804, 9.907], [8.068, 0.739, 1.683], [10.435, 5.817, 3.18], [0.49, 4.679, 6.315], [4.125, 4.574, 0.371], [6.588, 0.231, 4.102], [3.098, 10.628, 7.817], [7.668, 6.071, 2.822], [9.521, 9.186, 4.776], [8.918, 8.701, 1.995], [6.276, 2.924, 1.366], [0.114, 5.635, 9.325], [5.901, 6.409, 5.572], [4.892, 8.783, 9.247]], "Zr": [[9.683, 1.879, 1.015], [6.318, 1.29, 0.241], [10.3, 0.077, 5.375], [7.155, 9.96, 2.433], [9.593, 6.724, 8.334], [7.747, 8.837, 6.056], [10.282, 8.998, 0.427], [2.594, 3.56, 1.226], [1.586, 0.397, 2.162], [2.629, 8.976, 4.713], [2.556, 1.131, 6.155], [5.125, 2.697, 7.826], [9.195, 7.277, 3.752], [7.107, 4.008, 2.837], [2.782, 0.834, 9.684], [1.198, 9.502, 7.907], [5.146, 10.232, 7.819], [8.892, 0.288, 8.431], [7.335, 1.78, 5.404], [5.775, 7.076, 3.528], [7.3, 8.543, 9.794], [4.516, 8.984, 0.428], [1.47, 6.37, 6.429], [4.102, 4.27, 4.605], [4.724, 1.113, 3.528], [4.491, 6.928, 7.103], [5.753, 5.287, 10.352], [7.223, 5.04, 6.364], [1.794, 6.686, 10.129], [8.189, 3.373, 9.185]]}}, "structure_relaxed_by_dft": {"cubic_cell_side_angstrom": 10.872, "positions_angstrom": {"La": [[10.871, 3.371, 4.162], [9.796, 5.376, 0.797], [1.915, 6.671, 2.593], [0.673, 3.223, 8.327]], "O": [[5.85, 2.741, 4.067], [3.203, 1.722, 2.186], [8.618, 5.002, 7.897], [7.216, 8.434, 4.101], [5.26, 5.109, 3.105], [2.754, 6.272, 8.383], [4.894, 0.924, 9.456], [0.723, 1.889, 6.185], [0.65, 0.762, 3.827], [7.029, 10.272, 8.478], [8.583, 6.762, 5.653], [5.658, 8.78, 6.497], [2.151, 2.555, 10.359], [3.336, 5.666, 5.869], [3.674, 10.732, 4.711], [3.862, 7.539, 3.975], [10.844, 0.04, 0.952], [8.989, 3.414, 2.224], [7.894, 7.866, 7.878], [5.328, 0.236, 1.798], [1.935, 9.361, 2.815], [3.229, 7.447, 0.536], [0.171, 7.644, 7.329], [9.025, 7.327, 10.218], [1.44, 5.125, 0.693], [9.927, 3.271, 10.409], [8.095, 1.483, 10.125], [6.062, 3.214, 9.548], [1.175, 7.413, 4.738], [9.181, 1.711, 4.655], [1.36, 10.205, 5.869], [5.547, 8.553, 2.175], [5.262, 4.02, 6.328], [8.153, 0.065, 6.325], [6.596, 9.893, 0.228], [3.043, 2.382, 7.779], [9.54, 2.152, 8.053], [7.868, 3.959, 4.85], [0.369, 7.345, 0.969], [3.369, 2.422, 4.83], [5.672, 5.775, 8.333], [0.981, 8.528, 9.7], [7.226, 2.873, 7.261], [0.622, 2.483, 1.842], [0.929, 0.418, 8.922], [10.186, 10.077, 7.314], [2.478, 4.412, 3.233], [2.859, 8.222, 6.731], [6.107, 7.191, 10.84], [7.7, 4.819, 10.626], [2.984, 10.411, 0.315], [5.383, 1.09, 6.626], [9.092, 9.781, 9.891], [8.069, 0.723, 1.679], [10.438, 5.801, 3.185], [0.493, 4.677, 6.293], [4.092, 4.574, 0.359], [6.582, 0.246, 4.095], [3.083, 10.614, 7.801], [7.673, 6.071, 2.83], [9.513, 9.189, 4.754], [8.92, 8.689, 1.997], [6.254, 2.89, 1.386], [0.139, 5.617, 9.292], [5.889, 6.4, 5.57], [4.891, 8.752, 9.216]], "Zr": [[9.668, 1.87, 1.01], [6.294, 1.274, 0.234], [10.284, 0.098, 5.36], [7.151, 9.944, 2.437], [9.59, 6.72, 8.333], [7.753, 8.834, 6.062], [10.277, 8.988, 0.426], [2.576, 3.548, 1.229], [1.601, 0.389, 2.15], [2.624, 8.967, 4.704], [2.543, 1.131, 6.133], [5.103, 2.697, 7.821], [9.196, 7.278, 3.756], [7.104, 4.009, 2.837], [2.762, 0.829, 9.658], [1.188, 9.48, 7.885], [5.136, 10.227, 7.801], [8.886, 0.286, 8.42], [7.327, 1.788, 5.404], [5.775, 7.07, 3.529], [7.291, 8.523, 9.782], [4.52, 8.968, 0.429], [1.484, 6.357, 6.433], [4.104, 4.278, 4.596], [4.724, 1.12, 3.523], [4.498, 6.938, 7.115], [5.734, 5.278, 10.347], [7.21, 5.045, 6.377], [1.801, 6.666, 10.133], [8.162, 3.369, 9.175]]}}, "run_times": ["melt and quench on the learned potential PET-MAD-S 1.6 (with VASP's single points, to correct its pressure), 6 runs (98 to 103 atoms): 3,419 to 12,650 s each on 4 vCPUs (AMD EPYC, Intel Xeon).", "r²SCAN+rVV10 relaxation in VASP, 6 runs (98 to 103 atoms): 383 to 1,235 s each on 16 vCPUs (AMD EPYC, Intel Xeon).", "r²SCAN response to a field in VASP, 4 runs (100 to 103 atoms): 2,494 to 3,835 s each on 16 vCPUs (AMD EPYC, Intel Xeon).", "r²SCAN+rVV10 force constants in VASP, 4 runs (100 to 103 atoms): 770 to 981 s each on 16 vCPUs (AMD EPYC).", "r²SCAN+rVV10 elastic constants in VASP, 6 runs (98 to 103 atoms): 1,202 to 2,213 s each on 16 vCPUs (AMD EPYC, Intel Xeon).", "HSE06 levels in VASP, 4 runs (100 to 103 atoms): 290 to 616 s each on 16 vCPUs (AMD EPYC).", "r²SCAN optical spectrum in VASP, 4 runs (100 to 103 atoms): 798 to 991 s each on 16 vCPUs (AMD EPYC)."]}